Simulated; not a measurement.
{"series": "Responses to fields and strains: AlN with 8 Ca on cation sites and 4 X on cation sites, in a cell of 48 formula units, stress-free", "what_changes": "the element X", "about": "These values are gathered from the members' own records, and the series may have further members that aren't given here. A pair of members is compared in the methods that have both. The methods disagree on it if two put it in opposite orders, each by more than any stated margin, and it's otherwise too close to tell if one is within that margin. Signs are counted likewise. A percentage is null where the mean size is within the margin. Agreement between methods doesn't show that they're right.", "quantities": [{"quantity": "the wurtzite phase's static permittivity along c", "methods_and_checks": ["DFT, for one domain at 0 K, from structures that the learned potential PET-MAD proposed. Each functional has its own relaxations. Against measurements, the static permittivity of stress-free cells in r²SCAN+rVV10 had errors of −35 to +15% (9 values) in AlN and its alloys."], "members": [{"member": "Ta", "r²SCAN+rVV10": 11.1, "r²SCAN": 11.14, "PBEsol": 11.94, "LDA": 11.71, "HSE06": 11.07}, {"member": "V", "r²SCAN+rVV10": 11.76, "r²SCAN": 11.79, "PBEsol": 12.81, "LDA": 12.57, "HSE06": 11.64}], "agreement": {"margin": 0.05, "all methods": {"on_each_member's_sign": {"agree": 2, "disagree": 0}, "on_each_pair's_order": {"agree": 1, "disagree": 0}}, "r²SCAN against r²SCAN+rVV10": {"on_each_member's_sign": {"agree": 2, "disagree": 0}, "on_each_pair's_order": {"agree": 1, "disagree": 0}, "mean_difference": 0.035, "mean_absolute_difference_as_percent_of_the_mean_size": 0.3, "mean_absolute_difference_in_changes_between_members_as_percent_of_their_mean_size": 1.5}, "PBEsol against r²SCAN+rVV10": {"on_each_member's_sign": {"agree": 2, "disagree": 0}, "on_each_pair's_order": {"agree": 1, "disagree": 0}, "mean_difference": 0.945, "mean_absolute_difference_as_percent_of_the_mean_size": 8.3, "mean_absolute_difference_in_changes_between_members_as_percent_of_their_mean_size": 31.8}, "LDA against r²SCAN+rVV10": {"on_each_member's_sign": {"agree": 2, "disagree": 0}, "on_each_pair's_order": {"agree": 1, "disagree": 0}, "mean_difference": 0.71, "mean_absolute_difference_as_percent_of_the_mean_size": 6.2, "mean_absolute_difference_in_changes_between_members_as_percent_of_their_mean_size": 30.3}, "HSE06 against r²SCAN+rVV10": {"on_each_member's_sign": {"agree": 2, "disagree": 0}, "on_each_pair's_order": {"agree": 1, "disagree": 0}, "mean_difference": -0.075, "mean_absolute_difference_as_percent_of_the_mean_size": 0.7, "mean_absolute_difference_in_changes_between_members_as_percent_of_their_mean_size": 13.6}}}, {"quantity": "the wurtzite phase's e33, in C/m²", "methods_and_checks": ["DFT, for one domain at 0 K, from structures that the learned potential PET-MAD proposed. Each functional has its own relaxations. Against measurements, the constants e of stress-free cells in r²SCAN+rVV10 had errors of −13 to +24% (14 values) in AlN and its alloys."], "members": [{"member": "Ta", "r²SCAN+rVV10": 1.65, "r²SCAN": 1.57, "PBEsol": 1.75, "LDA": 1.87, "HSE06": 1.61}, {"member": "V", "r²SCAN+rVV10": 1.47, "r²SCAN": 1.39, "PBEsol": 1.6, "LDA": 1.72, "HSE06": 1.39}], "agreement": {"margin": 0.015, "all methods": {"on_each_member's_sign": {"agree": 2, "disagree": 0}, "on_each_pair's_order": {"agree": 1, "disagree": 0}}, "r²SCAN against r²SCAN+rVV10": {"on_each_member's_sign": {"agree": 2, "disagree": 0}, "on_each_pair's_order": {"agree": 1, "disagree": 0}, "mean_difference": -0.08, "mean_absolute_difference_as_percent_of_the_mean_size": 5.1, "mean_absolute_difference_in_changes_between_members_as_percent_of_their_mean_size": 0.0}, "PBEsol against r²SCAN+rVV10": {"on_each_member's_sign": {"agree": 2, "disagree": 0}, "on_each_pair's_order": {"agree": 1, "disagree": 0}, "mean_difference": 0.115, "mean_absolute_difference_as_percent_of_the_mean_size": 7.4, "mean_absolute_difference_in_changes_between_members_as_percent_of_their_mean_size": 16.7}, "LDA against r²SCAN+rVV10": {"on_each_member's_sign": {"agree": 2, "disagree": 0}, "on_each_pair's_order": {"agree": 1, "disagree": 0}, "mean_difference": 0.235, "mean_absolute_difference_as_percent_of_the_mean_size": 15.1, "mean_absolute_difference_in_changes_between_members_as_percent_of_their_mean_size": 16.7}, "HSE06 against r²SCAN+rVV10": {"on_each_member's_sign": {"agree": 2, "disagree": 0}, "on_each_pair's_order": {"agree": 1, "disagree": 0}, "mean_difference": -0.06, "mean_absolute_difference_as_percent_of_the_mean_size": 3.8, "mean_absolute_difference_in_changes_between_members_as_percent_of_their_mean_size": 22.2}}}, {"quantity": "the wurtzite phase's d33 with its plane clamped, in pm/V", "methods_and_checks": ["DFT, for one domain at 0 K, from structures that the learned potential PET-MAD proposed. Each functional has its own relaxations. Against measurements, the constants d of stress-free cells in r²SCAN+rVV10 had errors of −22 to +28% (9 values) in AlN and its alloys."], "members": [{"member": "Ta", "r²SCAN+rVV10": 6.6, "r²SCAN": 6.28, "PBEsol": 7.65, "LDA": 7.88, "HSE06": 6.5}, {"member": "V", "r²SCAN+rVV10": 5.63, "r²SCAN": 5.31, "PBEsol": 6.72, "LDA": 6.92, "HSE06": 5.33}], "agreement": {"margin": 0.05, "all methods": {"on_each_member's_sign": {"agree": 2, "disagree": 0}, "on_each_pair's_order": {"agree": 1, "disagree": 0}}, "r²SCAN against r²SCAN+rVV10": {"on_each_member's_sign": {"agree": 2, "disagree": 0}, "on_each_pair's_order": {"agree": 1, "disagree": 0}, "mean_difference": -0.32, "mean_absolute_difference_as_percent_of_the_mean_size": 5.2, "mean_absolute_difference_in_changes_between_members_as_percent_of_their_mean_size": 0.0}, "PBEsol against r²SCAN+rVV10": {"on_each_member's_sign": {"agree": 2, "disagree": 0}, "on_each_pair's_order": {"agree": 1, "disagree": 0}, "mean_difference": 1.07, "mean_absolute_difference_as_percent_of_the_mean_size": 17.5, "mean_absolute_difference_in_changes_between_members_as_percent_of_their_mean_size": 4.1}, "LDA against r²SCAN+rVV10": {"on_each_member's_sign": {"agree": 2, "disagree": 0}, "on_each_pair's_order": {"agree": 1, "disagree": 0}, "mean_difference": 1.29, "mean_absolute_difference_as_percent_of_the_mean_size": 21.0, "mean_absolute_difference_in_changes_between_members_as_percent_of_their_mean_size": 1.0}, "HSE06 against r²SCAN+rVV10": {"on_each_member's_sign": {"agree": 2, "disagree": 0}, "on_each_pair's_order": {"agree": 1, "disagree": 0}, "mean_difference": -0.2, "mean_absolute_difference_as_percent_of_the_mean_size": 3.3, "mean_absolute_difference_in_changes_between_members_as_percent_of_their_mean_size": 20.6}}}, {"quantity": "the wurtzite phase's thickness coupling kt², in %", "methods_and_checks": ["DFT, for one domain at 0 K, from structures that the learned potential PET-MAD proposed. Each functional has its own relaxations. Against measurements, the coupling of stress-free cells in r²SCAN+rVV10 had errors of −4 to +94% (7 values) in AlN and its alloys."], "members": [{"member": "Ta", "r²SCAN+rVV10": 10.0, "r²SCAN": 9.1, "PBEsol": 11.2, "LDA": 12.4, "HSE06": 9.6}, {"member": "V", "r²SCAN+rVV10": 7.4, "r²SCAN": 6.6, "PBEsol": 8.7, "LDA": 9.7, "HSE06": 6.7}], "agreement": {"margin": 0.15, "all methods": {"on_each_member's_sign": {"agree": 2, "disagree": 0}, "on_each_pair's_order": {"agree": 1, "disagree": 0}}, "r²SCAN against r²SCAN+rVV10": {"on_each_member's_sign": {"agree": 2, "disagree": 0}, "on_each_pair's_order": {"agree": 1, "disagree": 0}, "mean_difference": -0.85, "mean_absolute_difference_as_percent_of_the_mean_size": 9.8, "mean_absolute_difference_in_changes_between_members_as_percent_of_their_mean_size": 3.8}, "PBEsol against r²SCAN+rVV10": {"on_each_member's_sign": {"agree": 2, "disagree": 0}, "on_each_pair's_order": {"agree": 1, "disagree": 0}, "mean_difference": 1.25, "mean_absolute_difference_as_percent_of_the_mean_size": 14.4, "mean_absolute_difference_in_changes_between_members_as_percent_of_their_mean_size": 3.8}, "LDA against r²SCAN+rVV10": {"on_each_member's_sign": {"agree": 2, "disagree": 0}, "on_each_pair's_order": {"agree": 1, "disagree": 0}, "mean_difference": 2.35, "mean_absolute_difference_as_percent_of_the_mean_size": 27.0, "mean_absolute_difference_in_changes_between_members_as_percent_of_their_mean_size": 3.8}, "HSE06 against r²SCAN+rVV10": {"on_each_member's_sign": {"agree": 2, "disagree": 0}, "on_each_pair's_order": {"agree": 1, "disagree": 0}, "mean_difference": -0.55, "mean_absolute_difference_as_percent_of_the_mean_size": 6.3, "mean_absolute_difference_in_changes_between_members_as_percent_of_their_mean_size": 11.5}}}, {"quantity": "the wurtzite phase's C33, in GPa", "methods_and_checks": ["DFT, for one domain at 0 K, from structures that the learned potential PET-MAD proposed. Each functional has its own relaxations. Against measurements, the stiffness of stress-free cells in r²SCAN+rVV10 had errors of −16 to +14% (19 values) in AlN and its alloys."], "members": [{"member": "Ta", "r²SCAN+rVV10": 250.0, "r²SCAN": 250.0, "PBEsol": 229.0, "LDA": 237.0, "HSE06": 247.0}, {"member": "V", "r²SCAN+rVV10": 261.0, "r²SCAN": 261.0, "PBEsol": 239.0, "LDA": 248.0, "HSE06": 261.0}], "agreement": {"margin": 1.5, "all methods": {"on_each_member's_sign": {"agree": 2, "disagree": 0}, "on_each_pair's_order": {"agree": 1, "disagree": 0}}, "r²SCAN against r²SCAN+rVV10": {"on_each_member's_sign": {"agree": 2, "disagree": 0}, "on_each_pair's_order": {"agree": 1, "disagree": 0}, "mean_difference": 0.0, "mean_absolute_difference_as_percent_of_the_mean_size": 0.0, "mean_absolute_difference_in_changes_between_members_as_percent_of_their_mean_size": 0.0}, "PBEsol against r²SCAN+rVV10": {"on_each_member's_sign": {"agree": 2, "disagree": 0}, "on_each_pair's_order": {"agree": 1, "disagree": 0}, "mean_difference": -21.5, "mean_absolute_difference_as_percent_of_the_mean_size": 8.4, "mean_absolute_difference_in_changes_between_members_as_percent_of_their_mean_size": 9.1}, "LDA against r²SCAN+rVV10": {"on_each_member's_sign": {"agree": 2, "disagree": 0}, "on_each_pair's_order": {"agree": 1, "disagree": 0}, "mean_difference": -13.0, "mean_absolute_difference_as_percent_of_the_mean_size": 5.1, "mean_absolute_difference_in_changes_between_members_as_percent_of_their_mean_size": 0.0}, "HSE06 against r²SCAN+rVV10": {"on_each_member's_sign": {"agree": 2, "disagree": 0}, "on_each_pair's_order": {"agree": 1, "disagree": 0}, "mean_difference": -1.5, "mean_absolute_difference_as_percent_of_the_mean_size": 0.6, "mean_absolute_difference_in_changes_between_members_as_percent_of_their_mean_size": 27.3}}}]}